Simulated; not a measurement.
{"formula": "C4H6O3", "space_group": "P2_1/c", "property": "relaxed structure and formation energy", "method": {"name": "r²SCAN+rVV10", "program": "dft", "known_error": "On molecular and organic crystals with hydrogen in our tests, none with a Hubbard U, it put 14 formation energies 0.1 eV per atom below their measured enthalpies, and made volumes 5% too small, on average. Its competing phases and elements may have used any of our builds. Put on one zero, their energies agreed within 0.13 meV per atom in nine of ten, but about one magnetic run in fifty ended in another state."}, "notes": ["A learned potential took the relaxation's first steps, and DFT finished it. No distortion of lower symmetry was looked for, except any that an order of spins or orbitals brings, so the crystal may be unstable against one.", "The hull is built from a list of measured and predicted phases of these elements, in the same method. Most of those were relaxed by a learned potential and then loosely by DFT, which in a few left the potential's cell as it was.", "The formation energy leaves out zero-point energy, which matters with so much hydrogen.", "The cohesive energy is relative to free atoms, and not to free molecules.", "An organic compound can lie far above the hull and still keep, since its bonds change only over high barriers.", "The groups are judged by their atoms' distances, and leave out bonds to metals.", "A label such as C1 counts that element's sites, in the structure's order.", "The formation energy is relative to graphite, H₂ molecules and O₂ molecules.", "In a crystal of molecules, the gap in r²SCAN+rVV10 was typically 35 to 45% narrower than by G₀W₀ in our tests."], "caution": "Some of these results are doubtful; see the notes after them.", "structure": {"cell": {"a": 5.952, "b": 11.22, "c": 7.704, "beta": 126.14}, "sites": [["C", "4e", 0.0758, 0.2123, 0.3257], ["C", "4e", 0.1178, 0.0938, 0.2585], ["C", "4e", 0.2312, 0.7367, 0.3094], ["C", "4e", 0.291, 0.5274, 0.2664], ["H", "4e", 0.0574, 0.0952, 0.0942], ["H", "4e", 0.1625, 0.2101, 0.4962], ["H", "4e", 0.1819, 0.2176, 0.8015], ["H", "4e", 0.2873, 0.6838, 0.7621], ["H", "4e", 0.3297, 0.0608, 0.3643], ["H", "4e", 0.3203, 0.7424, 0.4801], ["O", "4e", 0.0511, 0.5022, 0.2349], ["O", "4e", 0.3741, 0.6397, 0.2852], ["O", "4e", 0.432, 0.0532, 0.7724]], "relaxed_in": "r²SCAN+rVV10", "before_relaxation": {"source": "a measured one from the Crystallography Open Database", "space_group": "P2_1/c", "cell": {"a": 6.097, "b": 11.306, "c": 8.068, "beta": 125.35}, "sites": [["C", "4e", 0.0638, 0.2088, 0.3196], ["C", "4e", 0.1019, 0.0916, 0.2549], ["C", "4e", 0.2337, 0.7341, 0.3074], ["C", "4e", 0.2946, 0.5269, 0.265], ["H", "4e", 0.0526, 0.0976, 0.1147], ["H", "4e", 0.1362, 0.207, 0.4655], ["H", "4e", 0.1595, 0.2289, 0.7985], ["H", "4e", 0.2673, 0.6902, 0.764], ["H", "4e", 0.2935, 0.0684, 0.3454], ["H", "4e", 0.3019, 0.7414, 0.452], ["O", "4e", 0.063, 0.5016, 0.238], ["O", "4e", 0.3744, 0.6386, 0.284], ["O", "4e", 0.4304, 0.0517, 0.7678]]}}, "values": {"formation_energy_eV_per_atom": -0.529, "energy_above_hull_meV_per_atom": 209, "cohesive_energy_eV_per_atom": 4.64, "band_gap_eV": 6.51, "gap_is_direct": false, "least_direct_gap_eV": 6.68, "density_g_per_cm3": 1.63, "volume_Å3_per_atom": 7.99, "magnetic_order": "none", "covalent_groups_of_non_metals_per_formula_unit": {"C4H6O3": 1}, "dimensions_of_bonding": 0, "is_polar": false, "nearest_neighbours_Å": {"C–H": 1.09, "C–O": 1.22}, "neighbours": {"C1": "2 H at 1.09 Å (108° apart) and 2 C at 1.50 Å (C–C–C 108°)", "C2 and C3": "2 H at 1.09 Å (108 to 109° apart), 1 O at 1.46 Å and 1 C at 1.50 Å (O–C–C 110 to 111°)", "C4": "3 O (1 at 1.22 and 2 at 1.33 Å)", "H1, H2, H3, H4, H5 and H6": "1 C at 1.09 Å", "O1 and O2": "2 C at 1.33 to 1.46 Å (121 to 122° apart)", "O3": "1 C at 1.22 Å"}, "lowest_mixture_of_other_formulas": [{"formula": "H2O", "space_group": "R-3", "share_of_atoms": 0.692, "formation_energy_eV_per_atom": -1.067, "structure_is_from": "the Materials Project"}, {"formula": "C", "share_of_atoms": 0.308}], "energy_above_that_mixture_meV_per_atom": 209}, "measured": ["Measured at 110 K: a = 6.097 Å, b = 11.306 Å, c = 8.068 Å and β = 125.35° (Darensbourg and Moncada, Macromolecules, 2009; COD 1513282). The relaxed volume is 8.4% smaller. In the measured cell, the relaxed fractional coordinates put every atom but H within 0.09 Å of its measured place, and every H within 0.21 Å. A measured place of H is often rough, above all where it was found with X-rays, which hardly see H and put it too near the atom that it is bonded to.", "Measured: volume 8.72 Å³/atom (110 K, diffraction).", "Measured: volume 8.87 Å³/atom (200 K, diffraction)."], "notes_on_the_results": {"notes": ["Its volume ends 8% smaller than in the measured structure from which it began. The calculation leaves out thermal and zero-point expansion.", "The strongest bonds, judged by their lengths, form separate C₄H₆O₃ groups, and the shortest contact between those is H–H at 2.29 Å. Between atoms other than H it is C–O at 2.92 Å.", "Learned potentials relaxed some other structures of this formula and put them higher, and DFT didn't calculate them, so one may still be lower.", "The relaxed crystal is itself among the listed phases, and the Materials Project or the COD lists a sample in its space group.", "No moments survive from a start with parallel spins.", "The band gap is indirect, from a point near k = (0.51, 0, −0.25) to Γ. The least direct gap lies at Γ. Here k is in the reciprocal axes of the conventional cell."]}, "run_times": {"relaxation_and_ground_state": ["The learned potential PET-MAD, first guess at the structure, which DFT may not use (52 atoms): 16 s on 4 vCPUs (Intel Xeon).", "r²SCAN+rVV10 single point (52 atoms, 24 k-points, spin-polarised): 3 s on one H100 GPU.", "r²SCAN+rVV10 relaxation, 2 runs (52 atoms): 3 s (108 k-points, 2 steps) and 6 s (24 k-points, 13 steps) on one H100 GPU.", "r²SCAN+rVV10 single point with band energies (52 atoms, 20 k-points, bands at 81 k-points): 30 s on 16 vCPUs (Intel Xeon).", "r²SCAN+rVV10 single point with band energies, 2 runs (52 atoms, 20 k-points): 34 s (bands at 10 k-points) and 55 s (bands at 28 k-points) on 4 vCPUs (Intel Xeon).", "Together these used 15 vCPU-minutes and 12 s of an H100."]}}